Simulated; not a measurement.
{"material": "amorphous C₂₉N₂₅H₂₃Si₂₃ at 2.001 g/cm³", "nominal_atomic_percent": {"C": 29.0, "H": 23.0, "N": 25.0, "Si": 23.0}, "how_its_cells_were_made": "Learned potentials (NEPs) cooled 6 melts of about 119 atoms (starting temperature 3400 to 4000 K) at 7.4 to 35 K/ps, at the stated density. Of several coolings of each, the amorphous one of lowest energy was annealed by the learned potential PET-MAD. The amorphous ones were 6 from NEP89. VASP, in r²SCAN+rVV10 without spin, then relaxed each glass's atoms at 0 K. Springs hindered gas molecules from forming while it was hot. The density is an input. So fast a quench leaves far more dangling bonds than a real film has, and the composition may really crystallise or unmix.", "cell": "Number 5 of 5. One cell's values scatter about the glass's.", "atoms_in_the_cell": {"C": 35, "H": 28, "N": 30, "Si": 28}, "structure": {"method": "A learned potential's quench, last relaxed in r²SCAN+rVV10 by our DFT code.", "cubic_cell_side_angstrom": 11.116, "positions_angstrom": {"C": [[4.31, 4.42, 8.06], [8.12, 0.08, 10.22], [7.05, 10.45, 10.68], [1.15, 9.15, 8.52], [3.53, 6.63, 8.8], [1.95, 1.65, 6.74], [2.47, 9.84, 3.52], [8.02, 4.8, 1.66], [5.23, 3.72, 7.39], [5.61, 2.32, 10.96], [6.89, 10.26, 0.9], [2.26, 9.87, 8.71], [11.11, 9.33, 9.45], [1.89, 10.78, 2.56], [9.37, 0.22, 11.0], [7.01, 10.49, 8.31], [10.37, 7.27, 4.15], [1.23, 1.69, 7.79], [3.47, 10.04, 7.83], [11.03, 6.15, 4.5], [2.03, 0.9, 3.13], [6.16, 10.09, 9.53], [2.94, 4.41, 10.99], [9.45, 2.36, 8.59], [5.94, 4.21, 6.18], [2.38, 1.84, 5.51], [6.93, 10.24, 2.15], [2.67, 10.53, 4.78], [7.98, 0.35, 8.84], [2.39, 0.75, 4.55], [5.53, 1.38, 5.12], [3.01, 8.63, 3.21], [8.72, 1.28, 8.12], [9.57, 5.55, 9.89], [3.96, 5.82, 7.78]], "H": [[2.31, 10.47, 9.63], [8.72, 5.7, 9.21], [3.28, 7.65, 8.54], [3.94, 3.99, 11.05], [10.19, 0.47, 10.32], [6.58, 1.18, 5.37], [5.26, 10.71, 9.54], [2.46, 4.29, 0.85], [5.27, 0.75, 4.27], [10.82, 0.74, 5.39], [1.55, 1.41, 8.79], [1.89, 1.85, 2.63], [2.35, 3.85, 10.27], [3.86, 3.96, 8.93], [4.31, 9.48, 8.25], [4.94, 1.07, 5.98], [7.03, 4.05, 6.29], [1.74, 10.58, 1.5], [3.81, 11.08, 7.85], [9.58, 10.35, 0.31], [8.74, 1.09, 7.04], [10.53, 8.42, 9.61], [5.85, 9.04, 9.49], [0.33, 9.7, 10.42], [5.49, 2.72, 7.75], [7.37, 1.1, 2.13], [10.42, 10.04, 8.99], [6.63, 7.51, 10.62]], "N": [[8.66, 7.87, 2.09], [6.71, 7.19, 6.51], [3.53, 7.3, 0.66], [10.55, 9.04, 6.33], [9.66, 3.58, 3.37], [5.81, 3.12, 0.69], [10.8, 3.69, 6.12], [11.09, 5.29, 1.69], [0.28, 4.0, 8.94], [6.47, 3.53, 3.42], [1.1, 6.41, 10.31], [10.59, 1.26, 4.54], [9.51, 6.52, 11.02], [2.09, 5.01, 5.86], [4.36, 6.42, 4.79], [7.84, 8.9, 4.7], [10.23, 9.75, 3.45], [0.61, 7.89, 1.52], [6.97, 10.03, 7.13], [0.32, 6.43, 7.45], [2.4, 5.97, 2.82], [5.04, 5.46, 2.07], [2.36, 7.93, 6.19], [6.58, 6.94, 0.34], [1.11, 3.63, 3.76], [10.08, 2.95, 0.53], [4.96, 9.07, 5.39], [8.15, 1.76, 2.19], [5.75, 7.92, 2.82], [3.9, 3.8, 4.07]], "Si": [[9.95, 3.54, 9.96], [5.41, 3.17, 4.69], [9.56, 1.44, 1.24], [0.02, 6.58, 0.52], [2.85, 6.2, 10.5], [0.69, 8.17, 7.0], [2.42, 3.59, 4.89], [10.33, 8.22, 2.6], [5.2, 7.04, 1.36], [10.58, 0.26, 3.13], [0.36, 5.34, 6.09], [3.37, 9.42, 6.1], [0.14, 5.71, 9.02], [8.17, 6.56, 1.04], [3.07, 6.38, 6.14], [9.79, 4.23, 1.68], [3.91, 5.34, 3.35], [6.28, 4.33, 1.87], [5.7, 6.05, 6.03], [4.59, 8.1, 4.05], [8.06, 3.25, 2.98], [7.37, 8.72, 3.01], [10.79, 2.99, 4.51], [0.86, 5.26, 3.17], [6.64, 8.82, 6.02], [10.92, 2.92, 7.69], [9.62, 8.78, 5.0], [2.32, 7.53, 1.94]]}}, "density": {"method": "It's an input.", "g_per_cm3": 2.0}, "pressure": {"method": "The static pressure at that density, in r²SCAN+rVV10 by our DFT code.", "known_error": "It was within 1.5 GPa of VASP's in 19 films. It depends on the quench, and isn't a prediction of a deposited film's stress.", "gpa": -1.1}, "thermal_conductivity": {"method": "Calculated by the harmonic theory of Allen and Feldman, in r²SCAN+rVV10 without spin, by our plane-wave PAW DFT code. That relaxed the cell's atoms again at its volume, to 0.003 eV/Å, and found its force constants by perturbation theory, at 500 eV and the k-point (¼, ¼, ¼). They were interpolated to 4×4×4 wavevectors. The long-ranged forces of the Born charges are left out in this cell, where the filled and empty levels at that k-point, which may be a defect's, lie within 0.5 eV, and the levels there are smeared by 0.05 eV. A mode's diffusivity sums its couplings to the others by the heat flux, and we gave that sum's delta function a Gaussian's standard deviation of 1.9 meV, which is four spacings of the lower half of the modes. The modes have Bose–Einstein statistics, and the structure is frozen at every temperature. Anharmonicity, the long free paths of sound waves, any electrons' heat and a film's interfaces are left out.", "known_error": "It failed its check, and can read far too low. For 17 films of silicon nitride, silicon and carbon at room temperature, it gave a median 0.7 of the measured value, and 0.4 to 1.0 for eight in ten. It told them apart no better than one constant does. Hydrogenated silicon came out at a third of the measured value, and a bulk diamond-like carbon at under a tenth. Three carbon films read 0.8 to 1.5 at room temperature, and 0.4 to 0.9 at 100 K.", "at_300_k_w_per_m_k": 0.737, "along_x_y_and_z_at_300_k_w_per_m_k": [0.811, 0.643, 0.758], "by_temperature_w_per_m_k": {"100 K": 0.313, "150 K": 0.473, "200 K": 0.59, "250 K": 0.675, "300 K": 0.737, "400 K": 0.818, "500 K": 0.865, "600 K": 0.894}}, "notes_on_the_results": {"remarks": ["One melt gave no relaxation. The relaxation stalled."]}, "run_times": ["r²SCAN+rVV10 relaxation, perturbation theory and Allen–Feldman sums in our DFT code (121 atoms): 743 s on 16 vCPUs (AMD EPYC)."]}